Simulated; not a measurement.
{"formula": "LiCeIn2Br6", "space_group": "P2_1/c", "property": "magnetic ground state among collinear orders", "method": {"name": "r²SCAN+U (U = 1 eV on Ce)", "program": "dft", "known_error": "On oxides and halides of Ce and uranium we have tested it on only two measured magnets, which are too few to give its error."}, "notes": ["The moments are spins alone, and a site's is that within a sphere whose radius is about 0.4 of its atom's shortest bond.", "This is the lowest state found from seven collinear starts.", "The electrons with a U may settle in several states, and this is the lowest that a search found in this cell. The moment on Ce is the spin alone, without the orbital moment, which opposes the spin and is usually larger.", "In our tests on UO₂, CeO₂ and CeF₃, the gap in r²SCAN+U was about 1 to 3 eV too narrow (against the measured gaps in Chen and Kaltsoyannis, J. Phys. Chem. C 126, 11426, 2022; Lukens et al., Chemical Science, 2023; and Itoh et al., Journal of Luminescence, 2009)."], "caution": "Some of these results are doubtful; see the notes after them.", "structure": {"cell": {"a": 7.545, "b": 7.948, "c": 13.177, "beta": 124.28}, "sites": [["Li", "2a", 0, 0, 0], ["Ce", "2d", 0.5, 0, 0.5], ["In", "4e", 0.2193, 0.0797, 0.7418], ["Br", "4e", 0.1365, 0.1984, 0.4543], ["Br", "4e", 0.2535, 0.6922, 0.45], ["Br", "4e", 0.3428, 0.0188, 0.2413]], "relaxed_in": "r²SCAN+U (U = 1 eV on Ce)", "starting_structure": "a calculated one from the Alexandria database"}, "values": {"magnetic_order": "ferromagnetic", "kind_of_order_is_decided_in_this_method": false, "net_moment_μB_per_formula_unit": 1.0, "magnetisation_T": 0.036, "site_moments_μB": {"Ce": 1.01}}, "ground_state": {"method": "r²SCAN+U", "program": "dft", "energy_above_hull_meV_per_atom": 35}, "notes_on_the_results": {"notes": ["The magnetic order is undecided, since the lowest states are too close to rank with confidence. One of them has opposed spins and no net moment, and the values are for another. The spins lie 7.5 Å or more apart and hardly couple, so they would be paramagnetic at all but the lowest temperatures."]}}